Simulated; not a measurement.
{"formula": "Hf2ZrNiPd3As4", "space_group": "Pm", "property": "electric field gradients and quadrupole couplings", "method": {"name": "r²SCAN", "program": "our DFT code", "known_error": "In our tests on 74 crystals, 83 quadrupole couplings of various elements lay typically 10% from the measured ones, and within 25% four times in five, though small ones can be far off."}, "notes": ["The gradients are for atoms at rest. Vzz is the tensor's principal value of largest size. A coupling is the size of eQVzz/h, for the isotope's tabulated quadrupole moment Q (Stone, IAEA, INDC(NDS)-0833, 2021). A site's number counts its element's sites in the structure's order.", "Spin–orbit coupling is left out, which can move the gradients at and beside Hf. In our tests it moved some heavy elements' by next to nothing, and Bi's in Bi₂Se₃ by over half.", "The gradient at Ni is less sure than the known error says. In our repeats of gradients over 0.3 × 10²¹ V/m² that passed our other checks, our DFT code's and VASP's sizes differed by over a quarter at 17 of 48 sites of Ni and 12 of 44 of Ir, against 4% of all others."], "caution": "Some of these results are doubtful; see the notes after them.", "structure": {"cell": {"a": 6.571, "b": 3.874, "c": 7.593, "beta": 89.9}, "sites": [["Hf", "1a", 0, 0, 0], ["Hf", "1b", 0.4273, 0.5, 0.4912], ["Zr", "1a", 0.5048, 0, 0.8716], ["Ni", "1b", 0.3335, 0.5, 0.1267], ["Pd", "1a", 0.118, 0, 0.6134], ["Pd", "1a", 0.5909, 0, 0.2435], ["Pd", "1b", 0.8202, 0.5, 0.7396], ["As", "1a", 0.2001, 0, 0.2933], ["As", "1a", 0.7147, 0, 0.5528], ["As", "1b", 0.2189, 0.5, 0.8222], ["As", "1b", 0.7232, 0.5, 0.0658]], "relaxed_in": "r²SCAN", "starting_structure": "a calculated one from the Open Quantum Materials Database"}, "values": {"sites": {"Hf1": {"Vzz_1e21_V_per_m2": -7.59, "asymmetry": 0.39, "isotope": "177Hf", "quadrupole_coupling_size_MHz": 618, "highest_NQR_line_MHz": 130}, "Hf2": {"Vzz_1e21_V_per_m2": 11.2, "asymmetry": 0.47, "isotope": "177Hf", "quadrupole_coupling_size_MHz": 914, "highest_NQR_line_MHz": 191}, "Zr": {"Vzz_1e21_V_per_m2": -2.58, "asymmetry": 0.14, "isotope": "91Zr", "quadrupole_coupling_size_MHz": 11.0, "highest_NQR_line_MHz": 3.28}, "Ni": {"Vzz_1e21_V_per_m2": 4.21, "asymmetry": 0.28, "isotope": "61Ni", "quadrupole_coupling_size_MHz": 16.5, "highest_NQR_line_MHz": 8.36}, "Pd1": {"Vzz_1e21_V_per_m2": null}, "Pd2": {"Vzz_1e21_V_per_m2": null}, "Pd3": {"Vzz_1e21_V_per_m2": null}, "As1": {"Vzz_1e21_V_per_m2": -13.3, "asymmetry": 0.88, "Vzz_axis": "towards a neighbouring Hf", "isotope": "75As", "quadrupole_coupling_size_MHz": 100, "highest_NQR_line_MHz": 56.1}, "As2": {"Vzz_1e21_V_per_m2": 3.04, "asymmetry": 0.44, "Vzz_axis": "towards a neighbouring Pd", "isotope": "75As", "quadrupole_coupling_size_MHz": 22.9, "highest_NQR_line_MHz": 11.8}, "As3": {"Vzz_1e21_V_per_m2": 7.47, "asymmetry": 0.18, "Vzz_axis": "towards a neighbouring Ni", "isotope": "75As", "quadrupole_coupling_size_MHz": 56.2, "highest_NQR_line_MHz": 28.3}, "As4": {"Vzz_1e21_V_per_m2": 12.5, "asymmetry": 0.21, "Vzz_axis": "towards a neighbouring Pd", "isotope": "75As", "quadrupole_coupling_size_MHz": 94.2, "highest_NQR_line_MHz": 47.5}}}, "ground_state": {"method": "r²SCAN", "program": "our DFT code", "energy_above_hull_meV_per_atom": 18, "magnetic_order": "none"}, "notes_on_the_results": {"notes": ["In 10²¹ V/m², Vzz comes out as −3.85 (asymmetry 0.63) at Pd1, −3.86 (asymmetry 0.09) at Pd2 and +2.31 (asymmetry 0.59) at Pd3. That isn't given as a value, since it's what is left of large parts that cancel, on which our codes have disagreed.", "By Löwdin's projections, As1's p orbital along the axis of Vzz holds 1.35 electrons, and the two across it 1.22 each on average; As3's p orbital along the axis of Vzz holds 1.27 electrons, and the two across it 1.30 each on average; As4's p orbital along the axis of Vzz holds 1.20 electrons, and the two across it 1.32 each on average. These counts move charge from anions to cations, so they compare only between sites with like neighbours, and to about 0.03 electron. In our tests an imbalance of under 0.2 electron followed the gradient poorly.", "At Hf1, Hf2, Zr and Ni, a coarser mesh of k-points may change the gradient by up to a quarter, or by 0.04 × 10²¹ V/m² where it is small.", "Where the asymmetry is near 1, Vzz's sign and axis say little."]}, "run_times": {"this_property": ["Our DFT code, r²SCAN single point with electric field gradients, 2 runs (11 atoms): 34 s (448 k-points) and 51 s (924 k-points) on 16 vCPUs (AMD EPYC).", "Our DFT code, r²SCAN single point (11 atoms, 448 k-points): 41 s on 16 vCPUs (AMD EPYC).", "Together these used 34 vCPU-minutes."]}}